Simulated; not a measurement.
{"formula": "Ba2ScUS6", "space_group": "P2_1/c", "property": "magnetic ground state among collinear orders", "method": {"name": "r²SCAN+rVV10", "program": "dft", "known_error": "On compounds of Ce, Yb and the actinides in our tests, it told rightly whether a magnet has a net moment or is an antiferromagnet in 29 of 41, and gave moments to 30 of 43 that have no magnetic order. Its competing phases and elements may have used any of our builds. Put on one zero, their energies agreed within 0.13 meV per atom in nine of ten, but about one magnetic run in fifty ended in another state."}, "notes": ["The moments are spins alone, and a site's is that within a sphere whose radius is about 0.4 of its atom's shortest bond.", "A label such as S1 counts that element's sites, in the structure's order.", "The values with spin–orbit coupling rest on a further run, with no atom moved and the spins started along c. All the others leave it out. A small change in an actinide's spin doesn't show that the coupling matters little.", "A partly filled 5f shell has several states in r²SCAN, and a calculation can end in one that is up to 0.1 eV per atom above the lowest, with another gap and another ranking of the magnetic orders.", "The moments on uranium are the spins alone, without the orbital moment, which opposes the spin and is usually as large or larger. The real moments on uranium, and their order, may be quite different, or they may vanish.", "r²SCAN puts the filled 5f levels of uranium too high and the empty ones too low, so the real gap may be much wider than r²SCAN's.", "With spin–orbit coupling a gap in r²SCAN+rVV10 is usually too narrow, so it needn't be nearer the real one than the gap without."], "caution": "Some of these results are doubtful; see the notes after them.", "structure": {"cell": {"a": 7.094, "b": 7.187, "c": 12.328, "beta": 125.01}, "sites": [["Ba", "4e", 0.2386, 0.0478, 0.7493], ["Sc", "2a", 0, 0, 0], ["U", "2d", 0.5, 0, 0.5], ["S", "4e", 0.1726, 0.2117, 0.4643], ["S", "4e", 0.2523, 0.7086, 0.4644], ["S", "4e", 0.3161, 0.0075, 0.248]], "relaxed_in": "r²SCAN+rVV10", "starting_structure": "a calculated one from the Alexandria database"}, "values": {"magnetic_order": "antiferromagnetic", "kind_of_order_is_decided_in_this_method": true, "net_moment_μB_per_formula_unit": 0.0, "site_moments_μB": {"U": [1.15, -1.15], "S1": [0.04, -0.04], "S2": [0.03, -0.03], "S3": [0.03, -0.03]}, "with_spin_orbit": {"sizes_of_spin_moments_μB": {"U": 1.05}}, "without_it_on_the_same_k_points": {"sizes_of_spin_moments_μB": {"U": 1.15}}, "list_of_orders": [{"order": "the ground state's order (spins opposed in all of the U–U pairs at 7.09 Å, half at 7.14 Å and none at 7.19 Å)", "energy_meV_per_magnetic_atom": -2.4}, {"order": "spins opposed in none of the U–U pairs at 7.09 Å, half at 7.14 Å and all at 7.19 Å", "energy_meV_per_magnetic_atom": -1.9}, {"order": "spins opposed in none of the U–U pairs at 7.09 Å, half at 7.14 Å and none at 7.19 Å", "energy_meV_per_magnetic_atom": -1.4}, {"order": "spins opposed in none of the U–U pairs at 7.09 Å, all at 7.14 Å and none at 7.19 Å", "energy_meV_per_magnetic_atom": -1.3}, {"order": "parallel spins", "energy_meV_per_magnetic_atom": 0}]}, "ground_state": {"method": "r²SCAN+rVV10", "program": "dft", "energy_above_hull_meV_per_atom": 0}, "notes_on_the_results": {"notes": ["By their coarse meshes of k-points, the list's energies can be several meV off.", "Spins are opposed in all of the U–U pairs at 7.09 Å and in half at 7.14 Å. The spins form alternating (100) layers, 5.8 Å apart. With its spins parallel, the net moment is 1.00 μB per formula unit, which counts the spin outside the spheres too.", "This is the lowest state found from nine collinear starts. The list's distances and energies, per U, are from rougher runs with fewer k-points, on the structure relaxed from parallel spins. With the full k-points, and relaxed only where that promised a gain, this state lies 2.1 meV per U below parallel spins. Relaxing this order promised next to no gain, so its structure is the one to which the parallel start relaxed. The list leaves out further states, from −1.3 up.", "The ground state's band edges weren't searched for again with spin–orbit coupling, so its gap with that may be too wide."]}}